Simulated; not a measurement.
{"property": "core-level binding energies and their shifts (XPS)", "surface": "amorphous Al₂O₃ with 7.2 OH per nm²", "species": "GaCl3 (gallium trichloride), adsorbed whole. Its Ga is bonded to 1 O of the surface. It accepts 1 hydrogen bond. Within the slab 1 O–H bond opened and 1 O–H bond formed.", "structure_from": "r²SCAN+rVV10 in our DFT code relaxed it, after a search with a learned potential. It's the lowest structure found in which the adsorbate stays whole, and its reactions, which may lead lower, weren't searched for. In that functional it lies at -2.25 eV from the clean slab and the free adsorbate.", "series": ["Core levels after adsorption of compounds of Ga on amorphous Al₂O₃ with 7.2 OH per nm², changing the ligands", "Core levels after adsorption of the compounds MCl3 on amorphous Al₂O₃ with 7.2 OH per nm², changing the central atom M", "Core levels after adsorption of GaCl3 on hydroxylated amorphous oxides, changing the oxide"], "slab": "The slab was cut from a glass that the learned potential PET-MAD-S 1.6 quenched from the melt, and that r²SCAN+rVV10 relaxed to zero stress. Its lower part is held, and carries three split water molecules. That potential placed the water, and annealed the slab, and r²SCAN+rVV10 then chose among several forms. Here its cell has 36 Al, 61 O, 14 H, Ga and 3 Cl in all, on 1.11 nm², which makes 0.90 of the added species per nm². This is one patch of 1.1 nm² of one glass, whose sites differ from each other and from other patches'. The clean face is metastable, as a rearranged form of a slab of 111 atoms lies about 1.0 eV lower in r²SCAN+rVV10.", "definition": "A binding energy is the energy that takes one electron out of that atom's core shell, with the other electrons relaxed and the nuclei held, as in the main line of an X-ray photoelectron spectrum (XPS). It counts from the clean face's vacuum level, with the substrate's own lines held where they are on the clean face, as spectra are aligned in practice. A measured spectrum counts from the sample's Fermi level, and so lies several eV lower, so it's the distances between the lines here, the substrate's included, that compare with one. A shift is this line less the other, so that a positive one is a higher binding energy. Its initial-state part is the change in the depth of the shell's Kohn–Sham level without a hole, and its final-state part is the rest, which is negative where the hole is better screened. Satellites, multiplets and vibrations are left out.", "method": "Plane-wave PAW DFT in VASP 6.6.1, in r²SCAN, HSE06 and PBEsol, all on that one structure, with a cutoff of 450 eV, real-space projectors, Gaussian smearing of 0.05 eV, the Γ point, and the Coulomb kernel cut off across the vacuum. The PAW files are Al_GW, O, H, Ga_d and Cl_GW. Each energy is the difference of two self-consistent total energies, with and without the hole (ΔSCF). The hole is spherical and has no spin, and the rest of the core is frozen. The runs have no spin. The electron leaves the slab. Our own classical correction turns the thin slab, with a hole in every cell, into a thick solid with one hole. It treats the hole as a charge in a layered dielectric (after Komsa and Pasquarello, Phys. Rev. Lett. 110, 095505, 2013), whose permittivity is the slab's own answer to a field in r²SCAN. With a hole the bands' fillings are held, with few or no empty bands, so VASP's warnings of too few bands and of their order are expected. The energy is minimised until a step gains under 3 meV, or for at most 16 steps (twice, if those still gain over 30), in PBEsol from the ground state's orbitals, and then in each other functional from the last one's. That aims at the state which grows out of the ground state, though where the hole pulls an empty level down, electrons can drift into it. Charges are Bader's, from critic2, and count the hole's own. They're only a rough guide to a shift, since a hole makes its atom's basin swell, and the border between two atoms of one element moves easily. So a species' gain of Bader electrons overstates what the hole draws from the slab, most of all where its atom is bonded to the surface. A bond here is a distance within about 0.4 Å of the sum of two covalent radii.", "scale": "The calculation gives only differences, so each functional is made to match one measured line of each element, which no shift depends on: Ga 2p3/2 at 1116.4 eV from the Fermi level in gallium (as given by the X-Ray Data Booklet), with HSE06 made to match r²SCAN on GaMe3 gas instead; Cl 2p3/2 at 207.39 eV in HCl gas (as given by Beach, 1985); O 1s at 539.9 eV in H2O gas (as given by Ozaki et al., 2016); Al 2p3/2 at 72.7 eV from the Fermi level in aluminium (as given by Preobrajenski et al., 2021), with HSE06 made to match r²SCAN on AlCl3 gas instead. ", "known_errors": "Our lab check was on OH, water and small molecules on oxides, half of them on TiO₂. r²SCAN missed 14 measured shifts between two lines of one element in one sample by 0.30 eV on average, or 11% of their mean size (HSE06 by 0.31 eV and PBEsol by 0.29 eV), and by 1.1 at most, and had the right sign in 14 of the 14 of 0.2 eV or more. It missed 4 distances between lines of unlike elements by 0.34 eV on average, or 0.16% (HSE06 by 0.26 eV and PBEsol by 0.53 eV), and by 0.5 at most. That met our own marks. It had no case like this one, with such a species on this sort of substrate, so these values' errors may be larger. The scale of Ga and Al is set in a metallic crystal, and carries over to other materials less well. On such scales r²SCAN's binding energies of gases were off from measurements by -0.1 to +0.1 eV for Sn, -1.2 to -0.3 eV for Ti, -1.1 to -0.3 eV for Cr, +0.3 to +0.4 eV for Fe and +0.2 to +0.9 eV for Co (at most 0.3%), and no other element was tested. A distance between such a line and another element's has that error too, and shifts between like compounds should be surer. On the molecules by which we chose the PAW files, r²SCAN's shifts differed on average from those of all-electron PySCF, whose whole core relaxes, by 0.04 eV for Ga (2%; 4 molecules; 0.29 eV in the final-state part alone), 0.09 eV for Cl (3%; 7 molecules; 0.03 eV in the final-state part alone), 0.03 eV for O (2%; 8 molecules; 0.05 eV in the final-state part alone) and 0.15 eV for Al (6%; 6 molecules; 0.09 eV in the final-state part alone). In tests on a few insulators and semiconductors, a line moved by 0.03 eV on average and 0.16 at most with the holes twice as far apart, at the same coverage (21 holes, in PBEsol); by 0.03 eV on average and 0.10 at most with a thicker slab (9 holes, in PBEsol); by 0.01 eV on average and 0.08 at most with a finer k-mesh (15 holes, in PBEsol); by 0.03 eV on average and 0.13 at most with a cutoff of 600 eV and exact projectors (9 holes, in r²SCAN). Between our thin slabs of one compound, the distance of the substrate's own lines from each other varies by up to about 0.4 eV (0.7 in SrTiO₃). No shift of a surface species from a free molecule was checked against measurements, and such a one also has the error of the face's vacuum level. The lines are for this coverage, and include the field of the species in the other cells. In three PBEsol tests outside metals, a quarter of the coverage moved a line by 0.14 to 0.37 eV, or 14 to 27% of the species' change to the vacuum level. A line also depends on its structure: bonds 0.02 Å shorter moved one molecule's Hf 4f by 0.22 eV.", "substrate": {"about": "Its own lines are of a hole on one atom near the clean slab's middle, which is only 5 Å under its outermost atoms, moved by their initial-state shifts to the mean of that element's atoms there.", "binding_energy_eV": {"Al 2p3/2": {"r²SCAN": 79.2, "HSE06": 79.16, "PBEsol": 78.93}, "O 1s": {"r²SCAN": 536.03, "HSE06": 535.99, "PBEsol": 536.04}}, "standard_deviation_of_those_atoms'_levels_in_r²SCAN_eV": {"Al": 0.38, "O": 0.44}, "electronic_permittivity_in_the_slab's_middle_in_r²SCAN": 2.8, "change_of_the_vacuum_level_from_the_clean_face's_in_r²SCAN_eV": 0.87}, "lines": [{"line": "Ga 2p3/2", "atom": "Ga1", "which_is": "Ga in GaCl3, bonded to 3 Cl, and to O of the surface", "atoms_like_it_with_itself": 1, "bond_lengths_ang": {"Cl": [2.14, 2.16, 2.18], "surface O": [1.9]}, "height_over_the_clean_face's_outermost_heavy_atom_ang": 0.9, "binding_energy_eV": {"r²SCAN": 1123.59, "HSE06": 1123.67, "PBEsol": 1123.32}, "in_r²SCAN": {"bader_charge_without_and_with_the_hole_e": [1.68, 2.0], "species'_gain_of_bader_electrons_with_the_hole": 0.16, "correction_for_the_hole's_images_already_included_eV": 3.13}}, {"line": "Cl 2p3/2", "atom": "Cl2", "which_is": "Cl in GaCl3, bonded to Ga", "atoms_like_it_with_itself": 3, "bond_lengths_ang": {"Ga": [2.16]}, "hydrogen_bonds": ["accepted from O, 2.38 Å from the H"], "height_over_the_clean_face's_outermost_heavy_atom_ang": 1.9, "binding_energy_eV": {"r²SCAN": 204.25, "HSE06": 204.24, "PBEsol": 204.22}, "in_r²SCAN": {"bader_charge_without_and_with_the_hole_e": [-0.59, 0.12], "species'_gain_of_bader_electrons_with_the_hole": 0.12, "range_of_the_like_atoms'_initial-state_shifts_from_this_one_eV": [-0.16, 0.04], "correction_for_the_hole's_images_already_included_eV": 3.22}}, {"line": "O 1s", "atom": "O3", "which_is": "surface O bonded to H and Al, and to Ga of the species", "atoms_like_it_with_itself": 1, "bond_lengths_ang": {"H": [0.96], "Al": [1.82], "species Ga": [1.9]}, "height_over_the_clean_face's_outermost_heavy_atom_ang": 0.0, "binding_energy_eV": {"r²SCAN": 538.08, "HSE06": 538.06, "PBEsol": 538.0}, "shifts": [{"from": "the substrate's own line", "eV": {"r²SCAN": 2.05, "HSE06": 2.07, "PBEsol": 1.96}, "initial-state_part_in_r²SCAN_eV": 1.39, "final-state_part_in_r²SCAN_eV": 0.66}], "in_r²SCAN": {"bader_charge_without_and_with_the_hole_e": [-1.41, -0.86], "correction_for_the_hole's_images_already_included_eV": 3.02}}, {"line": "O 1s", "atom": "O4", "which_is": "surface O bonded to H and 2 Al", "atoms_like_it_with_itself": 1, "bond_lengths_ang": {"H": [1.0], "Al": [1.78, 1.8]}, "hydrogen_bonds": ["donated to O, 1.68 Å from the H"], "height_over_the_clean_face's_outermost_heavy_atom_ang": -2.5, "binding_energy_eV": {"r²SCAN": 537.99, "HSE06": 537.98, "PBEsol": 537.88}, "shifts": [{"from": "the substrate's own line", "eV": {"r²SCAN": 1.96, "HSE06": 1.98, "PBEsol": 1.84}, "initial-state_part_in_r²SCAN_eV": 1.38, "final-state_part_in_r²SCAN_eV": 0.58}], "in_r²SCAN": {"bader_charge_without_and_with_the_hole_e": [-1.59, -0.93], "correction_for_the_hole's_images_already_included_eV": 2.72}}, {"line": "O 1s", "atom": "O5", "which_is": "surface O bonded to 3 Al", "atoms_like_it_with_itself": 1, "bond_lengths_ang": {"Al": [1.78, 1.8, 1.93]}, "hydrogen_bonds": ["accepted from O, 1.68 Å from the H"], "height_over_the_clean_face's_outermost_heavy_atom_ang": -2.9, "binding_energy_eV": {"r²SCAN": 535.93, "HSE06": 535.89, "PBEsol": 535.99}, "shifts": [{"from": "the substrate's own line", "eV": {"r²SCAN": -0.1, "HSE06": -0.1, "PBEsol": -0.06}, "initial-state_part_in_r²SCAN_eV": -0.16, "final-state_part_in_r²SCAN_eV": 0.06}], "in_r²SCAN": {"bader_charge_without_and_with_the_hole_e": [-1.64, -0.94], "correction_for_the_hole's_images_already_included_eV": 2.72}}], "agreement_of_the_functionals": {"shifts_whose_sign_they_agree_on": 2, "shifts_whose_sign_they_disagree_on": 0, "other_shifts_within_0.1_eV_of_zero_in_one_or_more": 1, "their_mean_span": "0.10 eV, or 7% of the shifts' mean size"}, "clean_face's_top_atoms'_binding_energies_in_r²SCAN_eV": ["O bonded to H and 2 Al, 1.3 Å deep: 537.32", "O bonded to H and 2 Al, 2.4 Å deep: 537.54", "O bonded to H and Al, 0.0 Å deep: 536.31", "O bonded to H and Al, 0.5 Å deep: 537.19", "O bonded to H and 3 Al, 2.9 Å deep: 537.35", "O bonded to 3 Al, 2.8 Å deep: 535.97", "O bonded to 3 Al, 2.8 Å deep: 536.76", "O bonded to 2 Al, 2.5 Å deep: 535.84"], "structure": {"about": "In Å, with z along the outward normal. The atoms with lines are numbered, and the rest of the species and the slab's nearest atoms follow.", "cell_ang": [[10.363, 0.0, 0.0], [-0.074, 10.699, 0.0], [0.0, 0.0, 24.0]], "atoms": ["Ga1 0.00 0.00 0.00", "Cl2 -1.04 -1.60 1.01", "O3 -1.31 1.00 -0.94", "O4 1.66 1.97 -3.39", "O5 -0.78 1.13 -3.82", "Cl 1.22 -0.75 -1.64", "Cl 0.96 1.48 1.21", "H -1.26 1.93 -0.72", "H 0.74 1.59 -3.26", "Al -1.59 2.62 -4.36", "Al 1.32 3.64 -3.91", "Al -0.53 -0.54 -4.45", "Al 2.57 0.78 -4.38", "Al -2.16 0.75 -2.54", "H -2.30 -2.85 -0.57", "O -1.87 -0.94 -3.21", "O -2.67 2.43 -2.83", "H 3.06 -2.39 -2.33", "O -0.37 3.77 -3.63", "O 3.55 1.84 -5.37", "O 1.36 -0.30 -4.92", "O -1.56 -0.46 -5.97", "O -3.69 -0.18 -1.91", "O 2.57 4.78 -3.33", "O 1.54 3.89 -5.64", "O -1.23 2.80 -6.23", "O 3.06 -2.49 -3.30", "O 4.13 0.14 -3.70", "O -3.69 1.32 -4.98", "H -4.36 0.11 -1.28", "O -2.80 -3.09 -1.36"]}, "run_times": ["the ground state of a slab in VASP, in PBEsol and then r²SCAN and then HSE06, with its answer to a field (115 atoms): 809 s on 16 vCPUs (AMD EPYC).", "a core hole of a slab in VASP, in PBEsol and then r²SCAN and then HSE06, 5 runs (115 atoms): 358 to 629 s each on 16 vCPUs (AMD EPYC, Intel Xeon)."]}